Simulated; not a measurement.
{"formula": "CuTaF6", "space_group": "R-3", "property": "electric field gradients and quadrupole couplings", "method": {"name": "r²SCAN", "program": "dft", "known_error": "In our tests on 74 crystals, 83 quadrupole couplings of various elements lay typically 10% from the measured ones, and within 25% four times in five, though small ones can be far off."}, "notes": ["The gradients are for atoms at rest. Vzz is the tensor's principal value of largest size. A coupling is the size of eQVzz/h, for the isotope's tabulated quadrupole moment Q (Stone, IAEA, INDC(NDS)-0833, 2021).", "Spin–orbit coupling is left out, which can move the gradients at and beside Ta. In our tests it moved some heavy elements' by next to nothing, and Bi's in Bi₂Se₃ by over half.", "The remaining notes are on the crystal's structure and ground state.", "r²SCAN puts Cu's and Ag's filled d levels too high, so such a compound's gap is typically 1 to 2 eV too narrow, and can close."], "values": {"sites": {"Cu": {"Vzz_1e21_V_per_m2": -0.23, "asymmetry": 0.0, "Vzz_axis": "along c", "isotope": "63Cu", "quadrupole_coupling_size_MHz": 1.24, "highest_NQR_line_MHz": 0.618}, "Ta": {"Vzz_1e21_V_per_m2": -1.04, "asymmetry": 0.0, "isotope": "181Ta", "quadrupole_coupling_size_MHz": 79.5, "highest_NQR_line_MHz": 17.0}, "F": {"Vzz_1e21_V_per_m2": 5.97, "asymmetry": 0.24}}}, "structure": {"cell": {"a": 5.181, "c": 14.445}, "sites": [["Cu", "3a", 0, 0, 0], ["Ta", "3b", 0, 0, 0.5], ["F", "18f", 0.0219, 0.3772, 0.2438]], "relaxed_in": "r²SCAN", "starting_structure": "a calculated one from the Alexandria database"}, "ground_state": {"method": "r²SCAN", "program": "dft", "energy_above_hull_meV_per_atom": 55, "magnetic_order": "none"}, "notes_on_the_results": {"notes": ["By Löwdin's projections, Cu's d orbitals hold 9.85 electrons, and dxy + dx²−y² − (dxz + dyz)/2 − dz² is +0.01, with z along the axis of Vzz. These counts move charge from anions to cations, so they compare only between sites with like neighbours, and to about 0.03 electron. A positive imbalance makes Vzz more positive, but uneven p orbitals, which aren't counted, often outweigh it."]}, "run_times": {"this_property": ["r²SCAN single point with electric field gradients (8 atoms, 7×7×7 k-mesh): 10 s on 4 vCPUs (AMD EPYC).", "r²SCAN single point (8 atoms, 7×7×7 k-mesh): 9 s on 4 vCPUs (AMD EPYC).", "Together these used 76 vCPU-seconds."]}}